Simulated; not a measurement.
{"series": "Loss of iPr from Al(iPr)Z2 as a radical, in the gas", "what_changes": "the ligand Z, which stays", "about": "These values are gathered from the members' own records, and the series may have further members that aren't given here. A pair of members is compared in the methods that have both. The methods disagree on it if two put it in opposite orders, each by more than any stated margin, and it's otherwise too close to tell if one is within that margin. Signs are counted likewise. A percentage is null where the mean size is within the margin. Agreement between methods doesn't show that they're right.", "quantities": [{"quantity": "the reaction's enthalpy at 298 K, in kJ/mol", "methods_and_checks": ["Single points, in Gaussian bases, on PBE0-D3(BJ) structures, with shared vibrational and spin–orbit terms. CCSD(T) is in a triple-zeta basis, with MP2's correction to quadruple zeta. A member may never have been made. The check that follows covers only the members that are marked as within it. On 36 measured main-group bond enthalpies (nearly all to H, halogens or alkyls, and none of them to Ga or In), ωB97M-V is off by a mean of 10 kJ/mol (3.1%), and passes the marks that were set beforehand."], "members": [{"member": "AlH2(iPr) (Z = H)", "ωB97M-V": 305.5, "PBE0-D3(BJ)": 279.3, "r²SCAN-D4": 265.5, "ωB97M(2)": 304.6, "CCSD(T)": 299.2}, {"member": "AlMe2(iPr) (Z = Me)", "ωB97M-V": 309.2, "PBE0-D3(BJ)": 281.0, "r²SCAN-D4": 267.9, "ωB97M(2)": 307.5, "CCSD(T)": 303.2}, {"member": "Al(iPr)3 (Z = iPr, isopropyl)", "ωB97M-V": 304.0, "PBE0-D3(BJ)": 276.4, "r²SCAN-D4": 262.0, "ωB97M(2)": 302.1, "CCSD(T)": 297.8}, {"member": "Al(iPr)Cl2 (Z = Cl)", "ωB97M-V": 313.7, "PBE0-D3(BJ)": 288.3, "r²SCAN-D4": 273.1, "ωB97M(2)": 311.7, "CCSD(T)": 309.0}], "agreement": {"margin": 4.0, "all methods": {"on_each_member's_sign": {"agree": 4, "disagree": 0}, "on_each_pair's_order": {"agree": 4, "disagree": 0, "too_close_to_tell": 2}}, "PBE0-D3(BJ) against ωB97M-V": {"on_each_member's_sign": {"agree": 4, "disagree": 0}, "on_each_pair's_order": {"agree": 4, "disagree": 0, "too_close_to_tell": 2}, "mean_difference": -26.8, "mean_absolute_difference_as_percent_of_the_mean_size": 8.7, "mean_absolute_difference_in_changes_between_members_as_percent_of_their_mean_size": 29.9}, "r²SCAN-D4 against ωB97M-V": {"on_each_member's_sign": {"agree": 4, "disagree": 0}, "on_each_pair's_order": {"agree": 4, "disagree": 0, "too_close_to_tell": 2}, "mean_difference": -41.0, "mean_absolute_difference_as_percent_of_the_mean_size": 13.3, "mean_absolute_difference_in_changes_between_members_as_percent_of_their_mean_size": 20.4}, "ωB97M(2) against ωB97M-V": {"on_each_member's_sign": {"agree": 4, "disagree": 0}, "on_each_pair's_order": {"agree": 4, "disagree": 0, "too_close_to_tell": 2}, "mean_difference": -1.62, "mean_absolute_difference_as_percent_of_the_mean_size": 0.5, "mean_absolute_difference_in_changes_between_members_as_percent_of_their_mean_size": 10.7}, "CCSD(T) against ωB97M-V": {"on_each_member's_sign": {"agree": 4, "disagree": 0}, "on_each_pair's_order": {"agree": 4, "disagree": 0, "too_close_to_tell": 2}, "mean_difference": -5.8, "mean_absolute_difference_as_percent_of_the_mean_size": 1.9, "mean_absolute_difference_in_changes_between_members_as_percent_of_their_mean_size": 15.2}}}, {"quantity": "the length of the bond that breaks, in Å", "methods_and_checks": ["Relaxed in PBE0-D3(BJ), in the DFT code. On 33 measured gas-phase bond lengths, PBE0-D3(BJ) is off by a mean of 0.009 Å (0.5%), and passes the marks that were set beforehand."], "members": [{"member": "AlH2(iPr) (Z = H)", "PBE0-D3(BJ)": 1.967}, {"member": "AlMe2(iPr) (Z = Me)", "PBE0-D3(BJ)": 1.976}, {"member": "Al(iPr)3 (Z = iPr, isopropyl)", "PBE0-D3(BJ)": 1.978}, {"member": "Al(iPr)Cl2 (Z = Cl)", "PBE0-D3(BJ)": 1.95}]}]}